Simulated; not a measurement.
{"formula": "TiRhZn2", "space_group": "Pmmn", "property": "plasma frequency and Fermi velocity", "method": {"name": "r²SCAN", "program": "The DFT code and BoltzTraP2 26.3.1", "known_error": "In our tests on 28 metals, its plasma frequencies missed the measured ones by 13% in the median and were mostly too high, most of all in the magnets Fe and FeSn, at 1.7 and 2.6 times the measured."}, "notes": ["BoltzTraP2 interpolated the bands from 784 irreducible k-points. The sums over the Fermi surface are at 300 K, without spin–orbit coupling. The plasma frequency is Drude's, unscreened. All electrons are taken to have one mean free path λ, which isn't calculated. Correlations that make electrons heavier are left out."], "structure": {"origin_choice": 2, "cell": {"a": 4.377, "b": 5.52, "c": 4.679}, "sites": [["Ti", "2a", 0.25, 0.25, 0.1311], ["Rh", "2b", 0.25, 0.75, 0.1635], ["Zn", "4e", 0.25, 0.5074, 0.652]], "relaxed_in": "r²SCAN", "starting_structure": "a calculated one from the Alexandria database"}, "values": {"plasma_frequency_eV": 3.77, "rms_fermi_velocity_1e5_m_per_s": 4.16, "resistivity_times_mean_free_path_1e-16_ohm_m2": 15.2, "lowest_plasma_frequency_eV": 3.25, "highest_plasma_frequency_eV": 4.07, "resistivity_times_mean_free_path_along_best_axis_1e-16_ohm_m2": 14.6, "resistivity_times_mean_free_path_along_worst_axis_1e-16_ohm_m2": 16.2}, "ground_state": {"method": "r²SCAN", "program": "dft", "energy_above_hull_meV_per_atom": 32, "magnetic_order": "none"}, "notes_on_the_results": {"notes": ["The plasma frequency is 4.07 eV along b, 3.93 along a and 3.25 along c, with a root mean square of 3.77. On their own k-mesh, these sums have 0.44 states per eV and atom at the Fermi level.", "The resistivity times λ is 14.6 × 10⁻¹⁶ Ω m² along b, 14.8 along a and 16.2 along c, with a harmonic mean of 15.2."]}, "run_times": {"this_property": ["r²SCAN single point with band energies (8 atoms, 360 k-points, bands at 120 k-points): 18 s on 4 vCPUs (AMD EPYC).", "r²SCAN single point with band energies, 4 runs (8 atoms, 360 k-points): from 8 s (bands at 300 k-points) to 11 s (bands at 320 k-points) on 16 vCPUs (AMD EPYC), summing to 38 s.", "BoltzTraP2, band interpolation and Boltzmann transport, 3 runs (8 atoms, 4 bands): from 3 s (120 irreducible k-points) to 4 s (784 irreducible k-points) on 4 vCPUs (Intel Xeon), summing to 10 s.", "Together these used 12 vCPU-minutes."]}}